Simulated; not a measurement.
{"formula": "C12H16N2", "space_group": "P2_1/c", "property": "electric field gradients and quadrupole couplings", "method": {"name": "r²SCAN+rVV10", "program": "dft", "known_error": "In our tests on 74 crystals, 83 quadrupole couplings of various elements lay typically 10% from the measured ones, and within 25% four times in five, though small ones can be far off."}, "notes": ["The gradients are for atoms at rest. Vzz is the tensor's principal value of largest size. A coupling is the size of eQVzz/h, for the isotope's tabulated quadrupole moment Q (Stone, IAEA, INDC(NDS)-0833, 2021). A site's number counts its element's sites in the structure's order.", "Our tests had no ²H, and no ¹⁴N in a molecule. Where water or a CH₃, NH₃ or NH₄ group turns, a measured coupling is an average, and can be far smaller.", "The remaining notes are on the crystal's structure and ground state.", "In a crystal of molecules, the gap in r²SCAN+rVV10 was typically 35 to 45% narrower than by G₀W₀ in our tests."], "caution": "Some of these results are doubtful; see the notes after them.", "structure": {"cell": {"a": 7.09, "b": 8.14, "c": 10.563, "beta": 120.91}, "sites": [["C", "4e", 0.003, 0.079, 0.045], ["C", "4e", 0.1218, 0.0346, 0.2011], ["C", "4e", 0.1202, 0.2221, 0.0205], ["C", "4e", 0.2295, 0.6338, 0.4962], ["C", "4e", 0.22, 0.1417, 0.6317], ["C", "4e", 0.3649, 0.2437, 0.1078], ["H", "4e", 0.0369, 0.2595, 0.9055], ["H", "4e", 0.2188, 0.748, 0.4391], ["H", "4e", 0.2172, 0.1542, 0.7329], ["H", "4e", 0.1994, 0.0179, 0.5891], ["H", "4e", 0.3278, 0.6557, 0.6149], ["H", "4e", 0.3114, 0.5409, 0.4671], ["H", "4e", 0.4601, 0.1543, 0.1934], ["H", "4e", 0.4427, 0.2078, 0.5505], ["N", "4e", 0.2129, 0.0039, 0.3254]], "relaxed_in": "r²SCAN+rVV10", "starting_structure": "a measured one from the Crystallography Open Database"}, "values": {"sites": {"C1": {"Vzz_1e21_V_per_m2": 1.68, "asymmetry": 0.64}, "C2": {"Vzz_1e21_V_per_m2": -3.87, "asymmetry": 0.02}, "C3": {"Vzz_1e21_V_per_m2": 2.05, "asymmetry": 0.88}, "C4": {"Vzz_1e21_V_per_m2": 1.57, "asymmetry": 0.31}, "C5": {"Vzz_1e21_V_per_m2": 1.86, "asymmetry": 0.05}, "C6": {"Vzz_1e21_V_per_m2": 1.81, "asymmetry": 0.12}, "H1": {"Vzz_1e21_V_per_m2": 2.83, "asymmetry": 0.09, "isotope": "2H", "quadrupole_coupling_size_MHz": 0.195, "highest_NQR_line_MHz": 0.151}, "H2": {"Vzz_1e21_V_per_m2": 2.7, "asymmetry": 0.04, "isotope": "2H", "quadrupole_coupling_size_MHz": 0.187, "highest_NQR_line_MHz": 0.142}, "H3": {"Vzz_1e21_V_per_m2": 2.91, "asymmetry": 0.07, "isotope": "2H", "quadrupole_coupling_size_MHz": 0.201, "highest_NQR_line_MHz": 0.154}, "H4": {"Vzz_1e21_V_per_m2": 2.92, "asymmetry": 0.06, "isotope": "2H", "quadrupole_coupling_size_MHz": 0.202, "highest_NQR_line_MHz": 0.154}, "H5": {"Vzz_1e21_V_per_m2": 2.75, "asymmetry": 0.04, "isotope": "2H", "quadrupole_coupling_size_MHz": 0.19, "highest_NQR_line_MHz": 0.144}, "H6": {"Vzz_1e21_V_per_m2": 2.83, "asymmetry": 0.04, "isotope": "2H", "quadrupole_coupling_size_MHz": 0.195, "highest_NQR_line_MHz": 0.149}, "H7": {"Vzz_1e21_V_per_m2": 2.88, "asymmetry": 0.06, "isotope": "2H", "quadrupole_coupling_size_MHz": 0.199, "highest_NQR_line_MHz": 0.152}, "H8": {"Vzz_1e21_V_per_m2": 2.91, "asymmetry": 0.06, "isotope": "2H", "quadrupole_coupling_size_MHz": 0.201, "highest_NQR_line_MHz": 0.154}, "N": {"Vzz_1e21_V_per_m2": -8.32, "asymmetry": 0.08, "Vzz_axis": "towards a neighbouring C", "isotope": "14N", "quadrupole_coupling_size_MHz": 4.11, "highest_NQR_line_MHz": 3.17}}}, "ground_state": {"method": "r²SCAN+rVV10", "program": "dft", "energy_above_hull_meV_per_atom": 220, "magnetic_order": "none"}, "notes_on_the_results": {"notes": ["Among the atoms of N, Vzz lies along 2 different directions.", "By Löwdin's projections, N's p orbital along the axis of Vzz holds 1.49 electrons, and the two across it 1.11 each on average. These counts move charge from anions to cations, so they compare only between sites with like neighbours, and to about 0.03 electron. In our tests such counts followed large changes of a gradient, but not always those of about 10%.", "Where the asymmetry is near 1, Vzz's sign and axis say little.", "The remaining notes are on the crystal's structure and ground state.", "Its volume ends 11% smaller than in the measured structure from which it began. The calculation leaves out thermal and zero-point expansion."]}, "run_times": {"this_property": ["r²SCAN+rVV10 single point with electric field gradients (60 atoms, 72 k-points): 14 s on 16 vCPUs (AMD EPYC).", "r²SCAN+rVV10 single point (60 atoms, 72 k-points): 24 s on 16 vCPUs (AMD EPYC).", "Together these used 10 vCPU-minutes."]}}